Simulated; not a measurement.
{"formula": "MnO", "space_group": "P6_3mc", "property": "magnetic ground state among collinear orders", "method": {"name": "r²SCAN+U (U = 1.7 eV on Mn)", "program": "dft", "known_error": "On oxides and halides with a U in our tests, it told rightly whether a magnet has a net moment or is an antiferromagnet in 158 of 184, missed measured ordered moments by 0.3 μB on average, and gave an order to 10 of 11 that really have none. Its competing phases and elements may have used one too. Put on one zero, their energies agreed within 0.13 meV per atom in nine of ten, but about one magnetic run in fifty ended in another state."}, "notes": ["The moments are spins alone, and a site's is that within a sphere whose radius is about 0.4 of its atom's shortest bond.", "In our tests on oxides of divalent Mn or Ni, the gap in r²SCAN with a U was mostly too narrow, by up to 1.8 eV."], "caution": "Some of these results are doubtful; see the notes after them.", "values": {"magnetic_order": "antiferromagnetic", "kind_of_order_is_decided_in_this_method": true, "net_moment_μB_per_formula_unit": 0.0, "site_moments_μB": {"Mn": [4.01, -4.01]}, "list_of_orders": [{"order": "spins opposed in 2/3 of the Mn–Mn pairs at 3.33 Å, 1/3 at 4.79 Å and 1/3 at 5.96 Å", "energy_meV_per_magnetic_atom": -121}, {"order": "the ground state's order (spins opposed in 2/3 of the Mn–Mn pairs at 3.33 Å, none at 4.79 Å and 2/3 at 5.96 Å)", "energy_meV_per_magnetic_atom": -120}, {"order": "spins opposed in half of the Mn–Mn pairs at 3.33 Å, half at 4.79 Å and 1/3 at 5.96 Å", "energy_meV_per_magnetic_atom": -110}, {"order": "spins opposed in half of the Mn–Mn pairs at 3.33 Å, half at 4.79 Å and 2/3 at 5.96 Å", "energy_meV_per_magnetic_atom": -109}, {"order": "spins opposed in all of the Mn–Mn pairs at 3.33 Å, all at 4.79 Å and none at 5.96 Å", "energy_meV_per_magnetic_atom": -75}, {"order": "parallel spins", "energy_meV_per_magnetic_atom": 0}]}, "structure": {"cell": {"a": 3.363, "c": 5.431}, "sites": [["Mn", "2b", "1/3", "2/3", 0], ["O", "2b", "1/3", "2/3", 0.3781]], "relaxed_in": "r²SCAN+U (U = 1.7 eV on Mn)", "starting_structure": "a measured one from the Crystallography Open Database"}, "ground_state": {"method": "r²SCAN+U", "program": "dft", "energy_above_hull_meV_per_atom": 0}, "notes_on_the_results": {"notes": ["By their coarse meshes of k-points, the list's energies can be several meV off.", "The lowest calculated mixture of competing phases rests on the fitted energy of Mn, with which that metal's compounds are usually off by 0.1 eV for each of its atoms, and seldom by over 0.3. Alloys and other metal-rich compounds of Mn are left out in r²SCAN+U, and one of them might lower the mixture.", "Spins are opposed in 2/3 of the Mn–Mn pairs at 3.34 Å and in 2/3 at 3.36 Å. The spins form alternating (110) layers, 1.7 Å apart.", "This is the lowest state found from ten collinear starts. The list's distances and energies, per Mn, are from rougher runs with fewer k-points, on the structure relaxed from parallel spins. With the two compared states relaxed and with the full k-points, this state lies 139 meV per Mn below parallel spins. The order that is lowest in the list ends 1.9 meV per Mn above this one. The list leaves out further states, from −95 up. In the list, the state at 0 is a metal.", "In its magnetic order, a distortion strains the crystal by up to 1.5% and shifts atoms by up to 0.06 Å, which is averaged out in the structure that is given."]}}